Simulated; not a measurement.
{"series": "Core levels after adsorption of ethyl compounds, EtX, on hydroxylated anatase TiO₂(001), with 4.7 terminal OH per nm²", "what_changes": "the head group X", "about": "These values are gathered from the members' own records, and the series may have further members that aren't given here. A pair of members is compared in the methods that have both. The methods disagree on it if two put it in opposite orders, each by more than any stated margin, and it's otherwise too close to tell if one is within that margin. Signs are counted likewise. A percentage is null where the mean size is within the margin. Agreement between methods doesn't show that they're right.", "quantities": [{"quantity": "O 1s binding energy from the clean face's vacuum level, in eV", "methods_and_checks": ["Plane-wave PAW DFT in VASP 6.6.1, as the difference of total energies with and without a core hole, corrected on a surface for the hole's periodic images. Each functional takes the same structure, which r²SCAN+rVV10 in our DFT code relaxed, mostly from a learned potential's proposal. Each element's binding energies are tied to one measured line, so the functionals' agreement on their size shows little, and it's their changes between members that test them. The runs have a frozen core, and on our test molecules r²SCAN's 2p shifts of Al, Si, P and S were on average 6 to 7% larger than all-electron PySCF's, by up to 0.6 eV, and some metals' were off by as large a share or more. A small shift whose initial- and final-state parts nearly cancel can be off by a larger one. A member with unlike atoms of an element gives the sort that its note names. Unless the quantity names an element, that atom can be of another element from one member to the next, as the one that binds comes first. Outside metals each face has its own zero, its vacuum level, so a change of binding energy between faces includes that of their potentials, and spectra wouldn't show it as it stands. Members can differ in their site and coverage, and their own records have the known errors."], "members": [{"member": "EtOH", "note": "1s of O in EtOH, bonded to H and C, and to Ti of the surface", "r²SCAN": 539.21, "HSE06": 539.27, "PBEsol": 539.17}, {"member": "EtCOOH", "note": "1s of O in EtCOOH, bonded to C, and to Ti of the surface", "r²SCAN": 537.75, "HSE06": 537.8, "PBEsol": 537.73}], "agreement": {"margin": 0.1, "all methods": {"on_each_member's_sign": {"agree": 2, "disagree": 0}, "on_each_pair's_order": {"agree": 1, "disagree": 0}}, "HSE06 against r²SCAN": {"on_each_member's_sign": {"agree": 2, "disagree": 0}, "on_each_pair's_order": {"agree": 1, "disagree": 0}, "mean_difference": 0.055, "mean_absolute_difference_as_percent_of_the_mean_size": 0.0, "mean_absolute_difference_in_changes_between_members_as_percent_of_their_mean_size": 0.7}, "PBEsol against r²SCAN": {"on_each_member's_sign": {"agree": 2, "disagree": 0}, "on_each_pair's_order": {"agree": 1, "disagree": 0}, "mean_difference": -0.03, "mean_absolute_difference_as_percent_of_the_mean_size": 0.0, "mean_absolute_difference_in_changes_between_members_as_percent_of_their_mean_size": 1.4}}}, {"quantity": "shift of the named atom's line from the free molecule's, in eV", "methods_and_checks": ["Plane-wave PAW DFT in VASP 6.6.1, as the difference of total energies with and without a core hole, corrected on a surface for the hole's periodic images. Each functional takes the same structure, which r²SCAN+rVV10 in our DFT code relaxed, mostly from a learned potential's proposal. Each element's binding energies are tied to one measured line, so the functionals' agreement on their size shows little, and it's their changes between members that test them. The runs have a frozen core, and on our test molecules r²SCAN's 2p shifts of Al, Si, P and S were on average 6 to 7% larger than all-electron PySCF's, by up to 0.6 eV, and some metals' were off by as large a share or more. A small shift whose initial- and final-state parts nearly cancel can be off by a larger one. A member with unlike atoms of an element gives the sort that its note names. Unless the quantity names an element, that atom can be of another element from one member to the next, as the one that binds comes first. Outside metals each face has its own zero, its vacuum level, so a change of binding energy between faces includes that of their potentials, and spectra wouldn't show it as it stands. Members can differ in their site and coverage, and their own records have the known errors."], "members": [{"member": "EtOH", "note": "1s of O in EtOH, bonded to H and C, and to Ti of the surface; counted from free EtOH's O bonded to H and C", "r²SCAN": 0.44, "HSE06": 0.51, "PBEsol": 0.34}, {"member": "EtSH", "note": "2p3/2 of S in EtSH, bonded to H and C, and to Ti of the surface; counted from free EtSH's S bonded to H and C; its sort is unchecked against measurements", "r²SCAN": -0.21, "HSE06": -0.15, "PBEsol": -0.29}, {"member": "EtCOOH", "note": "1s of O in EtCOOH, bonded to C, and to Ti of the surface; counted from free EtCOOH's O bonded to C", "r²SCAN": -0.3, "HSE06": -0.26, "PBEsol": -0.4}], "agreement": {"margin": 0.1, "all methods": {"on_each_member's_sign": {"agree": 3, "disagree": 0}, "on_each_pair's_order": {"agree": 2, "disagree": 0, "too_close_to_tell": 1}}, "HSE06 against r²SCAN": {"on_each_member's_sign": {"agree": 3, "disagree": 0}, "on_each_pair's_order": {"agree": 2, "disagree": 0, "too_close_to_tell": 1}, "mean_difference": 0.0567, "mean_absolute_difference_as_percent_of_the_mean_size": 17.9, "mean_absolute_difference_in_changes_between_members_as_percent_of_their_mean_size": 4.1}, "PBEsol against r²SCAN": {"on_each_member's_sign": {"agree": 3, "disagree": 0}, "on_each_pair's_order": {"agree": 2, "disagree": 0, "too_close_to_tell": 1}, "mean_difference": -0.0933, "mean_absolute_difference_as_percent_of_the_mean_size": 29.5, "mean_absolute_difference_in_changes_between_members_as_percent_of_their_mean_size": 2.7}}}, {"quantity": "C 1s binding energy from the clean face's vacuum level, in eV", "methods_and_checks": ["Plane-wave PAW DFT in VASP 6.6.1, as the difference of total energies with and without a core hole, corrected on a surface for the hole's periodic images. Each functional takes the same structure, which r²SCAN+rVV10 in our DFT code relaxed, mostly from a learned potential's proposal. Each element's binding energies are tied to one measured line, so the functionals' agreement on their size shows little, and it's their changes between members that test them. The runs have a frozen core, and on our test molecules r²SCAN's 2p shifts of Al, Si, P and S were on average 6 to 7% larger than all-electron PySCF's, by up to 0.6 eV, and some metals' were off by as large a share or more. A small shift whose initial- and final-state parts nearly cancel can be off by a larger one. A member with unlike atoms of an element gives the sort that its note names. Unless the quantity names an element, that atom can be of another element from one member to the next, as the one that binds comes first. Outside metals each face has its own zero, its vacuum level, so a change of binding energy between faces includes that of their potentials, and spectra wouldn't show it as it stands. Members can differ in their site and coverage, and their own records have the known errors."], "members": [{"member": "EtOH", "note": "1s of C in EtOH, bonded to 2 H, O and C", "r²SCAN": 292.3, "HSE06": 292.41, "PBEsol": 292.22}, {"member": "EtSH", "note": "1s of C in EtSH, bonded to 2 H, C and S; its sort is unchecked against measurements", "r²SCAN": 290.88, "HSE06": 290.95, "PBEsol": 290.85}, {"member": "EtCOOH", "note": "1s of C in EtCOOH, bonded to 2 O and C; its own record has a doubt. Its energy was slow to settle, probably as electrons drifted into a level that the hole pulls down, so every functional's value may include some or all of that transfer.", "HSE06": 295.02, "PBEsol": 294.44}]}, {"quantity": "shift from the substrate's own line, of a surface atom that the species has changed, in eV", "methods_and_checks": ["Plane-wave PAW DFT in VASP 6.6.1, as the difference of total energies with and without a core hole, corrected on a surface for the hole's periodic images. Each functional takes the same structure, which r²SCAN+rVV10 in our DFT code relaxed, mostly from a learned potential's proposal. Each element's binding energies are tied to one measured line, so the functionals' agreement on their size shows little, and it's their changes between members that test them. The runs have a frozen core, and on our test molecules r²SCAN's 2p shifts of Al, Si, P and S were on average 6 to 7% larger than all-electron PySCF's, by up to 0.6 eV, and some metals' were off by as large a share or more. A small shift whose initial- and final-state parts nearly cancel can be off by a larger one. A member with unlike atoms of an element gives the sort that its note names. Unless the quantity names an element, that atom can be of another element from one member to the next, as the one that binds comes first. Outside metals each face has its own zero, its vacuum level, so a change of binding energy between faces includes that of their potentials, and spectra wouldn't show it as it stands. Members can differ in their site and coverage, and their own records have the known errors."], "members": [{"member": "EtOH", "note": "2p3/2 of surface Ti bonded to 5 O, and to O of the species", "r²SCAN": 0.05, "HSE06": 0.02, "PBEsol": 0.06}, {"member": "EtSH", "note": "2p3/2 of surface Ti bonded to 5 O, and to S of the species; its sort is unchecked against measurements", "r²SCAN": -0.21, "HSE06": -0.29, "PBEsol": -0.17}, {"member": "EtCOOH", "note": "2p3/2 of surface Ti bonded to 5 O, and to O of the species", "r²SCAN": 0.19, "HSE06": 0.2, "PBEsol": 0.19}], "agreement": {"margin": 0.1, "all methods": {"on_each_member's_sign": {"agree": 2, "disagree": 0, "too_close_to_tell": 1}, "on_each_pair's_order": {"agree": 3, "disagree": 0}}, "HSE06 against r²SCAN": {"on_each_member's_sign": {"agree": 2, "disagree": 0, "too_close_to_tell": 1}, "on_each_pair's_order": {"agree": 3, "disagree": 0}, "mean_difference": -0.0333, "mean_absolute_difference_as_percent_of_the_mean_size": 26.7, "mean_absolute_difference_in_changes_between_members_as_percent_of_their_mean_size": 22.5}, "PBEsol against r²SCAN": {"on_each_member's_sign": {"agree": 2, "disagree": 0, "too_close_to_tell": 1}, "on_each_pair's_order": {"agree": 3, "disagree": 0}, "mean_difference": 0.0167, "mean_absolute_difference_as_percent_of_the_mean_size": 11.1, "mean_absolute_difference_in_changes_between_members_as_percent_of_their_mean_size": 10.0}}}]}